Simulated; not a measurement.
{"formula": "Tb4MgIr", "space_group": "F-43m", "property": "Mössbauer parameters", "of": {"nucleus": "193Ir"}, "method": {"name": "r²SCAN", "program": "our DFT code", "known_error": "These runs use's own PAW data, which differ from the ground state's."}, "notes": ["Spin–orbit coupling is left out, which can move the gradients at and beside Ir. In our tests it moved some heavy elements' by next to nothing, and Bi's in Bi₂Se₃ by over half.", "The remaining notes are on the crystal's structure and ground state.", "Tb is calculated as trivalent, with its 4f electrons held in the core, so their moment and levels are left out. Its PAW file is pslibrary's, regenerated with an added f projector that was set by agreement with VASP.", "The ground state's values with spin–orbit coupling are our DFT code's without it, plus the changes that VASP finds in r²SCAN, since our DFT code can't add it with our PAW files that hold 4f electrons in the core."], "values": {"sites": {"Ir": {"isomer_shift_mm_per_s": 2.74, "quadrupole_splitting_mm_per_s": 4.38, "Vzz_1e21_V_per_m2": 28.4, "asymmetry": 0, "Vzz_axis": "along ⟨111⟩"}}}, "structure": {"cell": {"a": 13.739}, "sites": [["Tb", "16e", 0.0959, 0.0959, 0.0959], ["Tb", "24f", 0.3124, 0, 0], ["Tb", "24g", 0.5621, 0.25, 0.25], ["Mg", "16e", 0.329, 0.329, 0.329], ["Ir", "16e", 0.8911, 0.8911, 0.8911]], "relaxed_in": "r²SCAN", "starting_structure": "a calculated one from the Materials Project"}, "ground_state": {"method": "r²SCAN", "program": "our DFT code", "energy_above_hull_meV_per_atom": null, "magnetic_order_without_4f_moments": "none"}, "notes_on_the_results": {"notes": ["The parameters are for atoms at rest. Velocities are for the γ ray of 73 keV. The splitting has the sign of eQVzz, for the ground level's tabulated quadrupole moment Q of +751 mb (Stone, IAEA, INDC(NDS)-0833, 2021).", "By Löwdin's projections in our DFT code, Ir's d orbitals hold 8.14 electrons, and dxy + dx²−y² − (dxz + dyz)/2 − dz² is −0.01, with z along the axis of Vzz. These counts move charge from anions to cations, so they compare only between sites with like neighbours, and to about 0.03 electron. A positive imbalance makes Vzz more positive, but uneven p orbitals, which aren't counted, often outweigh it.", "The isomer shift is against Ir metal, from the density at the nucleus by a straight line that is fitted to the measured shifts of 7 sites. So few sites make the known error itself unsure, and five of them are complex ions, which we calculated in salts of our own choice. Any hyperfine field from the 4f moments of Tb is left out.", "The remaining notes are on the crystal's structure and ground state.", "We don't give the energy above the hull, which is in doubt."]}, "run_times": {"this_property": ["Our DFT code, r²SCAN single point with electric field gradients (24 atoms, 7×7×7 k-mesh): 2.0 min on 4 vCPUs (Intel Xeon).", "Our DFT code, r²SCAN single point with electric field gradients on a coarser k-mesh as a check (24 atoms, 5×5×5 k-mesh): 1.9 min on 4 vCPUs (Intel Xeon).", "Our DFT code, r²SCAN single point (24 atoms, 5×5×5 k-mesh): 55 s on 4 vCPUs (AMD EPYC).", "Together these used 19 vCPU-minutes."]}}